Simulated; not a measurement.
{"formula": "LaCu2AlS4", "space_group": "I222", "property": "elastic stiffness", "method": {"name": "r²SCAN, from the stresses under small strains with the atoms relaxed, at 0 K", "program": "dft", "known_error": "In our tests of r²SCAN on semiconductors and insulators without moments, the bulk modulus was typically 6% from the measured one (167 crystals), and the shear modulus 4%, mostly too high (57)."}, "notes": ["The remaining notes are on the crystal's structure and ground state.", "r²SCAN puts Cu's and Ag's filled d levels too high, so such a compound's gap is typically 0.6 to 1.1 eV too narrow, and can close."], "caution": "Some of these results are doubtful; see the notes after them.", "values": {"bulk_modulus_GPa": null, "shear_modulus_GPa": null, "young_modulus_GPa": null, "poisson_ratio": null, "elastically_stable": null, "elastic_constants_GPa": null, "density_g_per_cm3": 4.44}, "structure": {"cell": {"a": 6.307, "b": 6.649, "c": 7.507}, "sites": [["La", "2a", 0, 0, 0], ["Cu", "4j", 0, 0.5, 0.1818], ["Al", "2c", 0, 0, 0.5], ["S", "8k", 0.2088, 0.1925, 0.3276]], "relaxed_in": "r²SCAN", "starting_structure": "a calculated one from the Alexandria database"}, "ground_state": {"method": "r²SCAN", "program": "dft", "energy_above_hull_meV_per_atom": 78, "magnetic_order": "none"}, "notes_on_the_results": {"notes": ["A strain of about 1% moves atoms by up to 0.34 Å, too far for the stresses to be taken as linear in it, so there are no reliable elastic constants. The crystal is very soft along that motion, or unstable. Atoms of the site Cu move furthest, one of them roughly along [1−10], under the strain ε₁ = −1%, ε₄ = −1.5% (x along a and y in the plane of a and b).", "A linear fit to the stresses all the same gives, in GPa, C₁₁ = 145, C₁₂ = 50.9, C₁₃ = 43.5, C₂₂ = 35.1, C₂₃ = 43.4, C₃₃ = 89.8, C₄₄ = −41.8, C₅₅ = 23.4, C₆₆ = 28.9 (atoms relaxed under strains of about 1%, x along a and y in the plane of a and b). By those the crystal would be mechanically unstable, but such a fit can't show that it is. These numbers may be far off, and don't count as results."]}, "run_times": {"this_property": ["r²SCAN relaxation in a fixed cell for the elastic constants, 6 runs (8 atoms, 7×7×7 k-mesh): from 19 s (4 steps) to 38 s (8 steps) on 16 vCPUs (AMD EPYC), summing to 2.9 min."]}}